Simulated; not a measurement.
{"formula": "YCrIrO6", "space_group": "P-31c", "property": "magnetic ground state among collinear orders", "method": {"name": "r²SCAN+U (U = 1 eV on Cr)", "program": "dft", "known_error": "On oxides and halides with a U in our tests, it told rightly whether a magnet has a net moment or is an antiferromagnet in 158 of 184, missed measured ordered moments by 0.3 μB on average, and gave an order to 10 of 11 that really have none. Its competing phases and elements may have used one too. Put on one zero, their energies agreed within 0.13 meV per atom in nine of ten, but about one magnetic run in fifty ended in another state."}, "notes": ["The moments are spins alone, and a site's is that within a sphere whose radius is about 0.4 of its atom's shortest bond. That holds only a third to three quarters of a 4d or 5d ion's spin.", "The values with spin–orbit coupling rest on a further run, with no atom moved and the spins started along c. All the others leave it out.", "The magnetic orders were compared without spin–orbit coupling, which is strong on Ir, and can change which is lowest."], "caution": "Some of these results are doubtful; see the notes after them.", "values": {"magnetic_order": "antiferromagnetic", "kind_of_order_is_decided_in_this_method": true, "net_moment_μB_per_formula_unit": 0.0, "site_moments_μB": {"Cr": [2.23, -2.23], "Ir": [1.02, -1.02], "O": [0.17, -0.17]}, "with_spin_orbit": {"sizes_of_spin_moments_μB": {"Cr": 2.23, "Ir": 0.95, "O": 0.16}}, "without_it_on_the_same_k_points": {"sizes_of_spin_moments_μB": {"Cr": 2.23, "Ir": 1.02, "O": 0.17}}, "list_of_orders": [{"order": "the ground state's order (spins opposed in all of the Cr–Ir pairs at 2.94 Å and none at 4.86 Å)", "energy_meV_per_magnetic_atom": -154}, {"order": "spins opposed in all of the Cr–Ir pairs at 2.94 Å and half at 4.86 Å", "energy_meV_per_magnetic_atom": -153}, {"order": "Cr opposed to Ir (spins opposed in all of the Cr–Ir pairs at 2.94 Å and all at 4.86 Å)", "energy_meV_per_magnetic_atom": -152}, {"order": "spins opposed in 2/3 of the Cr–Ir pairs at 2.94 Å and all at 4.86 Å", "energy_meV_per_magnetic_atom": -122}, {"order": "parallel spins", "energy_meV_per_magnetic_atom": 0}]}, "structure": {"cell": {"a": 5.083, "c": 9.688}, "sites": [["Y", "2b", 0, 0, 0], ["Cr", "2c", "1/3", "2/3", 0.25], ["Ir", "2d", "2/3", "1/3", 0.25], ["O", "12i", 0.0027, 0.3631, 0.6405]], "relaxed_in": "r²SCAN+U (U = 1 eV on Cr)", "starting_structure": "a calculated one from the Open Quantum Materials Database"}, "ground_state": {"method": "r²SCAN+U", "program": "dft", "energy_above_hull_meV_per_atom": 46}, "notes_on_the_results": {"notes": ["By their coarse meshes of k-points, the list's energies can be several meV off.", "Spins are opposed in all of the Cr–Ir pairs at 2.93 Å. The spins form alternating (100) layers, 1.5 to 2.9 Å apart.", "This is the lowest state found from 15 collinear starts. The list's distances and energies, per Cr or Ir atom, are from rougher runs with fewer k-points, on the structure relaxed from parallel spins. With the two compared states relaxed and with the full k-points, this state lies 177 meV per Cr or Ir atom below parallel spins. The list leaves out further states, from −120 up. In the list, the state at 0 is a metal.", "The crystal has moments on Ir, which has no U, and in our tests on such compounds the gap in r²SCAN+U was typically a third of HSE06's."]}}